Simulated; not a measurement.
{"formula": "Ti4SiPN2", "space_group": "P-6m2", "property": "optical response and colour of a metal", "method": {"name": "r²SCAN", "program": "dft", "known_error": "In our tests on 21 metals, its reflectance near 633 nm missed the measured one by 4 percentage points in the median, but by 19 to 28 in copper, TiN and AuAl₂, and in an earlier test by 38 in VN."}, "notes": ["The spectrum is that of independent particles, without local fields or spin–orbit coupling. The free electrons' damping isn't calculated, but taken as 0.1 eV. The transitions between bands are smeared by 0.1 eV, and their lifetimes, which would smooth peaks and dips, are left out.", "A reflectance is a flat surface's at normal incidence, and the colour is that of its mirror reflection in daylight. They and ε are means over polarisations. The film is free-standing and has that mean ε, and the sunlight is AM1.5G. The sphere is far smaller than the wavelength, and a value for a range is a mean over photon energy.", "The lowest plasmon is taken as the first energy at which ε₁ rises through zero with an ε₂ under 2, or under 5 if that zero is sharp. The strongest peak of energy loss can lie far higher. Over 8 eV ε₁ often grazes zero, so the plasmon can be many eV wide, and another zero could have counted. Its energy hasn't been tested against measurement."], "values": {"unscreened_plasma_energy_of_free_electrons_eV": 3.89, "least_unscreened_plasma_energy_over_polarisations_eV": 2.85, "polarisation_of_plasmon_and_onset": "across c", "lowest_plasmon_eV": 16.39, "interband_onset_eV": null, "reflectance_percent": {"450 nm": 53, "550 nm": 60, "633 nm": 59, "650 nm": 59}, "permittivity_at_633_nm": {"ε1": -1.9, "ε2": 26}, "interband_ε2": {"0.5 eV": 68, "0.75 eV": 38, "1 eV": 32, "1.25 eV": 35, "1.5 eV": 29, "2 eV": 25, "3 eV": 15, "5 eV": 9.0}, "plasmonic_quality_−ε1/ε2_at_633_nm": 0.07, "colour_CIELAB": {"L*": 81, "a*": -2, "b*": 5, "C*": 5}, "sunlight_absorbed_by_an_opaque_piece_percent": 40, "daylight_through_a_10_nm_film_percent": 19, "width_of_hyperbolic_range_eV": 0.0, "absorption_of_a_small_sphere_in_water_um2_per_um3": {"400 to 700 nm": 14, "700 to 1350 nm": 4.5}, "mean_interband_ε2_from_800_to_2500_nm": 37}, "structure": {"cell": {"a": 3.07, "c": 11.997}, "sites": [["Ti", "2g", 0, 0, 0.3558], ["Ti", "2h", "1/3", "2/3", 0.1651], ["Si", "1a", 0, 0, 0], ["P", "1d", "1/3", "2/3", 0.5], ["N", "2i", "2/3", "1/3", 0.2592]], "relaxed_in": "r²SCAN", "starting_structure": "a calculated one from the Open Quantum Materials Database"}, "ground_state": {"method": "r²SCAN", "program": "dft", "energy_above_hull_meV_per_atom": 81, "magnetic_order": "none"}, "notes_on_the_results": {"notes": ["The free electrons' plasma energy is 3.89 eV (4.3 across c and 2.8 along c). The plasmon is given for light polarised across c, where the crystal conducts best. That polarisation's ε₁ first rises through zero at 0.99 eV, but with an ε₂ of 32 that is too damped to count as a plasmon. The lowest zero that is sharp, or has little loss, is the plasmon at 16.39 eV.", "For light polarised across c, the ε₂ of the transitions between bands is already over 1 at 0.3 eV, the lowest energy that is looked at, so no onset is given. A clear window, in which it stays under 1 just above the plasmon, is looked for only where the plasmon lies under 5 eV.", "At 633 nm, depending on the polarisation, it reflects 58% across c and 61% along c, a contrast of 3 points.", "The absorption of a small sphere of it in water has no strong, clear peak between 0.5 and 5 eV, but rises to 43 μm² per μm³ by 5 eV. The sphere's plasmon needs ε₁ near −3.5 and a small ε₂.", "From 5.22 eV to 6.57 eV, ε₁ is negative for one polarisation and positive for another, and that is the widest of several such stretches. But to count as hyperbolic it has to be larger in size than ε₂ in both, and no such range is 0.05 eV wide. Within that stretch it comes nearest at 5.55 eV, where ε is −1.4 + 8.3i across c and 1.4 + 8.1i along c."]}, "run_times": {"this_property": ["r²SCAN single point with independent-particle optics (8 atoms, 784 k-points, 87 bands, k·p interpolation between the k-points): 61 s on 4 vCPUs (AMD EPYC)."]}}